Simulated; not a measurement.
{"material": "amorphous Ge₃₉Se₅₄Te₇", "family": "selector and phase-change alloys", "design": {"base": "Se", "second": "Te", "second_percent": 7, "third": "Ge", "third_percent": 39, "fourth": null, "fourth_percent": 0}, "nominal_atomic_percent": {"Ge": 39.0, "Se": 54.0, "Te": 7.0}, "method": "One cell of this glass, which learned potentials quenched from the melt and DFT then relaxed. One cell's values scatter about the glass's. The melts were cooled under a load, which was chosen to bring six trial glasses near their measured densities. So fast a quench leaves more disorder than a real glass has, and the composition may really crystallise or unmix. VASP then calculated the cells in r²SCAN+rVV10 at one k-point, without spin. A learned potential proposes how the ions follow a strain or a field, and directions in which it slides are pinned. That can leave one cell's modulus a fifth too high. The moduli are Voigt's averages, an upper bound. Neighbours are counted within 0.4 Å of the sum of their covalent radii but not across four-membered rings, and their means are over the atoms. The mean bond length averages each kind of bond's median. The formation energy is from the elements' crystals and molecules, with no correction. The electrons' responses are plain r²SCAN's. The spectrum is of independent electrons on a finer mesh, with the empty bands raised by HSE06's shift. Tauc's line is fitted where α is 100,000 to 400,000 per cm. The index is at 1550 nm, from that spectrum alone. The index leaves out the defects' absorption, below the Tauc gap or under 0.25 eV in r²SCAN. A nearly gapless cell's index can be a fifth from the others'.", "check_against_measurements": {"summary": "Against measurements on chalcogenide films and glasses, this method's mean error, and its root-mean-square error in a change, were: density 3% low and 4% (32 cases, and 1 with no value); Young's modulus 14% low and 20% (32 cases); index 7% high and 11% (18 cases); dielectric constant κ 4% high and 24% (8 cases, and 2 with no value); Tauc gap 22% low and 29% (27 cases). Over amorphous materials of all sorts, they were 1% high and 2% for 50 bond lengths, and 1% high and 13% for 53 coordination numbers. Between like materials the Tauc gap did no better than predicting no change. There were too few cases to judge dielectric constant κ. No formation energy or thermal conductivity was compared.", "properties": {"density": {"bar": "met", "least_change_taken_as_resolved": "10%"}, "Young's modulus": {"bar": "missed, with an error in a change of 20%, against a bar of 13% and 44% for predicting no change", "least_change_taken_as_resolved": "22%"}, "refractive index": {"bar": "missed, with an error in a change of 11%, against a bar of 3.5% and 22% for predicting no change", "least_change_taken_as_resolved": "13%"}, "mean bond length": {"bar": "missed, with an error in a change of 2.7% among films, against a bar of 2% and 22% for predicting no change", "least_change_taken_as_resolved": "4%"}, "mean coordination number": {"bar": "missed, with an error in a change of 13% (15% among films), against a bar of 10% and 69% for predicting no change", "least_change_taken_as_resolved": "17%"}}, "failed": {"Tauc gap, between like materials": "an error in a change of 29%, against a bar of 9% and 24% for predicting no change"}}, "atoms_in_the_cell": {"Ge": 39, "Se": 54, "Te": 7}, "density_g_per_cm3": 4.496, "youngs_modulus_gpa": 23.169, "mean_coordination": 2.76, "mean_bond_length_angstrom": 2.432, "formation_energy_ev_per_atom": -0.159, "static_dielectric_constant": 11.11, "refractive_index": 2.798, "tauc_gap_ev": 1.237, "bulk_modulus_gpa": 15.294, "shear_modulus_gpa": 9.286, "electronic_dielectric_constant": 7.388, "hse06_gap_between_levels_at_gamma_ev": 1.438, "failures": [], "structure_from_the_learned_potential": {"cubic_cell_side_angstrom": 14.267, "positions_angstrom": {"Ge": [[3.536, 0.59, 5.481], [9.65, 2.895, 1.932], [0.368, 8.968, 4.285], [0.086, 1.23, 1.744], [2.578, 7.631, 1.962], [9.381, 5.302, 6.385], [9.622, 10.453, 9.348], [14.007, 8.822, 11.82], [2.649, 9.318, 10.081], [5.667, 12.517, 0.352], [13.633, 0.449, 5.372], [3.067, 7.346, 11.512], [2.293, 13.42, 1.85], [7.023, 3.814, 8.239], [0.873, 12.678, 5.448], [6.271, 6.012, 7.09], [9.821, 6.713, 8.603], [3.685, 10.77, 7.633], [12.843, 1.399, 8.173], [4.795, 0.114, 11.473], [9.212, 12.117, 2.788], [4.254, 4.882, 2.436], [7.659, 9.814, 6.799], [10.772, 10.586, 12.216], [1.59, 1.094, 9.828], [2.779, 4.442, 9.43], [8.498, 0.078, 2.034], [8.058, 4.407, 13.656], [11.822, 3.934, 1.151], [5.434, 6.693, 14.239], [13.922, 4.987, 10.48], [3.15, 4.302, 5.769], [6.678, 1.752, 9.624], [11.489, 9.553, 2.443], [12.086, 6.466, 4.051], [5.977, 12.338, 4.363], [10.053, 2.864, 10.0], [8.71, 10.699, 0.895], [13.025, 10.289, 8.772]], "Se": [[13.484, 0.394, 10.177], [8.912, 0.817, 9.715], [3.371, 11.916, 0.416], [7.587, 6.277, 5.139], [5.828, 0.021, 5.85], [4.273, 8.495, 13.18], [10.633, 8.325, 4.283], [11.323, 2.632, 11.995], [4.449, 5.676, 10.61], [12.779, 8.146, 9.963], [1.2, 10.625, 11.395], [11.741, 3.494, 8.425], [2.847, 12.598, 4.065], [4.628, 10.58, 9.809], [8.52, 4.69, 10.09], [1.064, 5.791, 8.589], [7.743, 11.578, 8.576], [13.809, 9.121, 2.041], [9.102, 1.545, 3.792], [1.544, 3.336, 11.164], [12.695, 6.073, 1.773], [6.394, 10.332, 0.954], [5.722, 2.305, 11.731], [11.731, 14.163, 6.683], [9.36, 1.265, 0.183], [9.576, 12.171, 13.486], [9.878, 8.672, 0.863], [5.196, 7.177, 2.346], [13.64, 2.735, 0.09], [1.988, 9.084, 7.827], [12.715, 10.012, 13.421], [12.822, 1.629, 3.476], [11.331, 11.893, 10.27], [4.086, 6.494, 6.539], [4.542, 4.489, 0.056], [5.34, 14.087, 9.166], [5.275, 10.235, 5.957], [3.875, 2.998, 7.92], [6.059, 0.049, 1.862], [9.283, 9.023, 11.266], [11.108, 4.524, 4.89], [8.299, 4.779, 1.821], [0.037, 13.164, 1.254], [0.406, 2.044, 6.784], [8.58, 3.038, 6.678], [2.656, 9.009, 4.067], [7.525, 6.817, 13.257], [13.979, 6.968, 5.393], [2.023, 5.362, 2.924], [8.426, 12.131, 4.976], [6.325, 12.793, 12.384], [2.444, 1.512, 1.991], [13.712, 10.805, 5.531], [11.544, 11.907, 2.783]], "Te": [[5.222, 3.287, 4.188], [2.359, 13.11, 7.591], [2.339, 14.017, 12.031], [7.258, 7.736, 8.792], [10.783, 9.362, 7.33], [0.846, 6.602, 12.738], [10.891, 4.903, 13.094]]}}, "structure_relaxed_by_dft": {"cubic_cell_side_angstrom": 14.343, "positions_angstrom": {"Ge": [[3.533, 0.561, 5.504], [9.643, 2.918, 1.962], [0.312, 8.982, 4.317], [0.069, 1.207, 1.813], [2.562, 7.697, 1.983], [9.324, 5.207, 6.471], [9.72, 10.599, 9.321], [14.052, 8.871, 11.824], [2.668, 9.359, 10.09], [5.704, 12.535, 0.357], [13.779, 0.399, 5.48], [3.101, 7.41, 11.535], [2.326, 13.466, 1.892], [6.786, 3.786, 8.276], [0.917, 12.718, 5.448], [6.292, 6.085, 7.134], [9.817, 6.553, 8.717], [3.728, 10.828, 7.642], [12.943, 1.384, 8.293], [4.795, 0.109, 11.604], [9.268, 12.154, 2.755], [4.232, 4.929, 2.397], [7.76, 9.834, 6.827], [10.842, 10.69, 12.244], [1.662, 1.111, 9.942], [2.922, 4.539, 9.418], [8.601, 0.042, 1.95], [8.058, 4.462, 13.737], [11.83, 3.907, 1.198], [5.461, 6.784, 14.278], [14.135, 4.988, 10.5], [3.204, 4.379, 5.722], [6.736, 1.777, 9.789], [11.503, 9.503, 2.477], [12.034, 6.423, 4.108], [5.999, 12.44, 4.387], [10.109, 2.935, 10.071], [8.779, 10.731, 0.863], [13.134, 10.484, 8.824]], "Se": [[13.616, 0.522, 10.364], [8.967, 0.864, 9.984], [3.396, 11.967, 0.44], [7.625, 6.307, 5.189], [5.848, 0.058, 5.853], [4.329, 8.585, 13.178], [10.546, 8.251, 4.265], [11.538, 2.815, 11.991], [4.566, 5.786, 10.64], [12.863, 8.277, 9.918], [1.214, 10.65, 11.439], [11.687, 3.404, 8.339], [2.908, 12.602, 4.085], [4.641, 10.653, 9.832], [8.565, 4.75, 10.156], [1.168, 5.849, 8.602], [7.811, 11.669, 8.528], [13.849, 9.136, 2.078], [9.12, 1.49, 3.77], [1.724, 3.405, 11.169], [12.73, 6.017, 1.857], [6.454, 10.36, 0.965], [5.706, 2.312, 11.875], [11.927, 14.099, 6.838], [9.405, 1.35, 0.145], [9.657, 12.244, 13.571], [9.922, 8.687, 0.828], [5.176, 7.237, 2.327], [13.671, 2.704, 0.153], [2.03, 9.14, 7.82], [12.762, 10.047, 13.452], [12.939, 1.599, 3.605], [11.382, 12.055, 10.338], [4.148, 6.601, 6.457], [4.549, 4.583, 0.018], [5.363, 14.216, 9.297], [5.357, 10.304, 6.008], [4.038, 3.087, 7.863], [6.147, 14.334, 1.846], [9.338, 9.17, 11.248], [11.079, 4.462, 4.951], [8.342, 4.838, 1.84], [0.05, 13.196, 1.371], [0.432, 2.035, 6.9], [8.37, 2.979, 6.726], [2.615, 8.955, 4.158], [7.563, 6.898, 13.314], [13.926, 7.006, 5.44], [1.989, 5.376, 2.87], [8.461, 12.233, 4.937], [6.317, 12.81, 12.458], [2.44, 1.486, 2.063], [13.807, 10.853, 5.576], [11.591, 11.851, 2.863]], "Te": [[5.233, 3.332, 4.121], [2.385, 13.175, 7.615], [2.33, 14.131, 12.188], [7.322, 7.788, 8.822], [10.959, 9.572, 7.326], [0.859, 6.653, 12.749], [10.88, 4.956, 13.242]]}}, "run_times": ["melt and quench on a learned NEP in LAMMPS, and an anneal on PET-MAD-S 1.6, 6 runs (100 atoms): 1,103 to 1,274 s each on 4 vCPUs (AMD EPYC).", "r²SCAN+rVV10 relaxation in VASP, 6 runs (100 atoms): 389 to 952 s each on 16 vCPUs (AMD EPYC).", "r²SCAN response to a field in VASP, 4 runs (100 atoms): 1,016 to 2,211 s each on 16 vCPUs (AMD EPYC, Intel Xeon).", "r²SCAN+rVV10 force constants in VASP, 4 runs (100 atoms): 335 to 725 s each on 16 vCPUs (AMD EPYC, Intel Xeon).", "r²SCAN+rVV10 elastic constants in VASP, 6 runs (100 atoms): 600 to 1,143 s each on 16 vCPUs (AMD EPYC, Intel Xeon).", "HSE06 levels in VASP, 4 runs (100 atoms): 143 to 205 s each on 16 vCPUs (AMD EPYC, Intel Xeon).", "r²SCAN optical spectrum in VASP, 4 runs (100 atoms): 346 to 414 s each on 16 vCPUs (AMD EPYC, Intel Xeon)."]}